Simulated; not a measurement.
{"formula": "ScMg5In2", "space_group": "Amm2", "property": "Bader charges", "method": {"name": "r²SCAN, with Bader's analysis of the density", "program": "our DFT code", "known_error": "In our tests on over 100 crystals, our DFT code's and VASP's mean charges of an element differed by 0.01 e in the median, and by about 0.3 e at most, in perchlorates, where our DFT code's match a calculation with all the electrons."}, "notes": ["Sites are numbered by element in the order of the structure's list, and are given only where an element's atoms differ by 0.05 e or more.", "A Bader charge is not an oxidation state: in a salt it's usually smaller, and in an alloy it also counts how the atoms share the space.", "Our own script averages the atoms' charges, and gives any maximum of the density on a bond between two like atoms of a non-metal or metalloid to those atoms.", "Electrons between the atoms, as in an electride, count as an atom's unless the density has a maximum there."], "structure": {"cell": {"a": 5.013, "b": 6.213, "c": 11.36}, "sites": [["Sc", "2a", 0, 0, 0], ["Mg", "2b", 0.5, 0, 0.3535], ["Mg", "4d", 0, 0.2464, 0.2555], ["Mg", "4e", 0.5, 0.2465, 0.1015], ["In", "2a", 0, 0, 0.512], ["In", "2b", 0.5, 0, 0.8481]], "relaxed_in": "r²SCAN", "starting_structure": "a calculated one from the Open Quantum Materials Database"}, "values": {"mean_charges_e": {"Sc": 1.16, "Mg": 1.07, "In": -3.26}, "charges_of_unlike_sites_e": {"Mg1": 1.3, "Mg2": 0.93, "Mg3": 1.1, "In1": -3.32, "In2": -3.19}, "mean_basin_volumes_Å3": {"Sc": 15.4, "Mg": 11.3, "In": 52.5}}, "ground_state": {"method": "r²SCAN", "program": "our DFT code", "energy_above_hull_meV_per_atom": 38, "magnetic_order": "none"}, "run_times": {"this_property": ["Our DFT code, r²SCAN single point with Bader charges (8 atoms, 504 k-points): 32 s on 4 vCPUs (AMD EPYC)."]}}